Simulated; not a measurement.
{"film": "amorphous In–Ga–Zn oxide (In:Ga:Zn = 4:2:3)", "defect": "two H in an oxygen vacancy", "method": "Plane-wave PAW DFT in our DFT code, at the one k-point (¼, ¼, ¼) and at the film's own fixed lattice. r²SCAN found the structures, with the middle of a smooth cutoff at 330 eV in the searches and then at 540 eV. HSE06, DD-PBE0 and HISS are single points at those structures, at 510 eV. DD-PBE0 has 1/ε∞ = 0.267 of exact exchange, by the film's calculated ε∞, and HISS is a double range-separated hybrid. An even number of electrons was relaxed without spin, and then tested for a lower magnetic state in r²SCAN, but in the hybrids only at saddles with a narrow gap. \"HSE06, relaxed\" is no single point, but has each structure converged again in HSE06. At each charge DFT relaxed starting structures about the site, and for a full shell that stayed there a learned potential proposed more. The lowest form at the site was taken, which needn't be the lowest in the cell. Where hops were searched, it then settled, step by step, into any lower minimum that it reaches with its electrons kept, either over less than 0.2 eV or, if that minimum is no hop away, by a way no higher than its lowest hop. Values are for the settled form unless they say otherwise. At charge 0 only forms with both H on metals were searched, and others may lie lower. At +2, which was searched less widely, the pair is H₂, or one H on metal with a hydroxyl near it. A formation energy has the Fermi level at the conduction edge, counts O from ½O₂ and H from ½H₂ at rest, and has Kumagai and Oba's correction for a charge's images. A level (q/q′) is the Fermi level at which those charges tie. Levels are counted from the same method's conduction edge in the perfect cell, with its atoms at rest, so a negative one is in the gap and a positive one in the band. A hop moves an O or H by over 1.5 Å to another site, or changes what an H is bonded to. It keeps any trapped electrons at every minimum and saddle on its way, and in r²SCAN has a barrier back of at least 0.15 eV. Its barrier is r²SCAN's highest saddle over the start, with no zero-point energy or correction for images. Where it has several, those within 0.1 eV of that one were tested too, and some lower ones, as where its prefactor is large. Its rate adds the waiting time over any of them that lengthens the wait by a quarter or more in some method. An untested one may still be the slowest. A rate is along that one way, and counts no time in any minimum but the start. A hop's end may fall further. A single hop may be undone, so these aren't the activation energies of diffusion. Rates are from harmonic transition-state theory with quantum modes and no thermal expansion, times Skodje and Truhlar's tunnelling factor for a parabolic barrier. A prefactor is one saddle's rate divided by exp(−barrier/kT), so it includes the zero-point energy, which the barrier leaves out. Every method's rate has r²SCAN's prefactor, in which any other mode within 15 cm⁻¹ of zero counts as 15. A site that has no such form, as one that traps nothing, has no value. A hop is a site's lowest of its sort in r²SCAN, even where the defect would sooner ionise. A site has no value where none of that sort was converged, and may have none where its search suggests a lower one, so those that have one needn't be typical. Nor has it one in a method in which the hop is shallow, with a filled level at its start or a counted saddle over the conduction edge or within 0.3 eV of it. Two sites of a cell that give the same values, as where they lead to one form, count once. Each quantity is over the sites that have it in all the methods shown, and a method that lacks over a fifth of its sites isn't shown. Sites are grouped by the metals about the vacant site, the hydroxyl's O or the hydride, and for a level about the O that was taken out.", "film's_making": "The film is modelled by 6 cubic, periodic and stoichiometric cells of 168 atoms, with no surface and no hydrogen of their own. A learned potential cooled each from a melt, at 10 K/ps from 1,900 to 700 K, at no pressure. 2 more of this film's cells were dropped for beginning to crystallise. r²SCAN relaxed the cells to zero pressure, though a cube keeps a shear stress of about 1 GPa, and aged them: it put a vacancy (neutral, and +2) or a proton at each O, or a hydride beside each metal atom, relaxed, undid that and relaxed again, and kept any form that was over 0.04 eV lower with no O–O or metal–metal bond. A wider search can still find lower ones. A sputtered or ALD film isn't made so, and its structure may differ.", "known_errors": {"levels": "At 34 sites r²SCAN's search was repeated with twice the effort and another seed. Of their 60 forms, 49 kept their energy within 0.05 eV. Seven came out lower, by up to 0.4 eV (about 30% of r²SCAN's gap), and four higher, by up to 0.75. Forms in five compositions were relaxed again in cells eight times as large, in r²SCAN at the lower cutoff and with no new search. Some bare vacancies then gave their electrons to the band, and fell by 0.4 to 1.5 eV (30% of r²SCAN's gap or more), so the small cell can hold forms that a film wouldn't. They were all three neutral ones whose filled level lay within 0.3 eV of the conduction edge, three of 13 from there to 0.7, and seven of nine at +1 within 0.6, but none of 13 deeper forms. With electrons kept at the defect, 39 levels moved by 0.05 eV (root mean square; 4% of that gap), and 81 formation energies by 0.06, but 20 others, in which more than five atoms move over 0.5 Å, by 0.18 (15%). At the same structures, 16 r²SCAN levels differed in VASP by 0.04 eV, and 40 formation energies by 0.07 (root mean squares; 3 and 5% of the gap). From each method's conduction edge, 29 levels lay on average 0.57 eV higher in r²SCAN than in the RPA with G₀W₀'s edge, and 0.40 higher in HSE06 (19 and 14% of G₀W₀'s gap). DD-PBE0's and HISS's differed from the RPA's by 2 and 5% of it (root mean squares), though their gaps are 17% wider.", "hops": "At 34 sites r²SCAN's search was repeated with twice the effort and another seed. Of their 50 lowest barriers, 37 stayed within 0.05 eV. The rest moved by a median of 24%, and three several-fold, mostly as the defect began in another form. At the full cutoff and with opposite finite differences, 12 hops' r²SCAN prefactors moved by 0.08 of a decade (root mean square; 20%), but the harmonic approximation itself wasn't tested. Converged again in cells eight times as large, in r²SCAN at the lower cutoff, 61 barriers moved by 0.10 eV (root mean square; 12% of their mean), and most where the defect rearranges the film widely. Nine more had saddles whose filled level lay over r²SCAN's conduction edge or within 0.3 eV of it, and at least four of those ionised. Even with their electrons kept at the defect, the nine fell by 25% on average (17% in HSE06 at those structures), and two by over 75%. At the same structures, 31 r²SCAN barriers differed in VASP by 0.05 eV (root mean square; 6%). Against the RPA at the same structures, 36 barriers of defects with H were on average 12% lower in r²SCAN, and 7 to 8% in HSE06 and DD-PBE0, while HISS's scattered by 12%. For 24 of bare vacancies, the root mean square difference was 5% in HSE06 and DD-PBE0, 10% in r²SCAN and 14% in HISS."}, "lab_check": {"levels": "We found no measured thermodynamic level or formation energy of this defect in an amorphous film, so those and their trends with composition are unchecked. HSE06's gap of amorphous InGaZnO₄ is 21% under measured ones, and DD-PBE0's and HISS's are 8 to 9% over.", "hops": "We found no measured barrier or rate that is known to be this defect's, so these values are unchecked. Models of films' anneals and transistors' drift that were built on like calculations have missed their tests against measurements."}, "density_g/cm³": 6.04, "sites": "6 in 6 cells, each chosen at random, apart from its cell's others", "of_which_are_in_a_lower_form_of_their_cell,_to_which_the_defect_led,_and_needn't_be_typical": 1, "mean_gap_eV": {"r²SCAN": 1.14, "HSE06": 2.23, "DD-PBE0": 3.09, "HISS": 3.16, "HSE06, relaxed": 2.28}, "sites_that_trap_no_further_electrons_in_r²SCAN,_which_alone_searched_them": 0, "other_sites_by_their_stable_charge_at_the_conduction_edge,_before_any_hop": {"r²SCAN": {"+2": 6}, "HSE06": {"+2": 6}, "DD-PBE0": {"+2": 6}, "HISS": {"+2": 6}, "HSE06, relaxed": {"+2": 6}}, "sites_whose_lowest_way_out_found_in_r²SCAN_is_to_ionise,_by_charge": {"0": 1}, "the level (+2/0) from the conduction edge, in eV": {"sites": 6, "mean": {"r²SCAN": 0.98, "HSE06": 0.8, "DD-PBE0": 0.44, "HISS": 0.43, "HSE06, relaxed": 0.76}, "standard_deviation": {"r²SCAN": 0.11, "HSE06": 0.16, "DD-PBE0": 0.17, "HISS": 0.25, "HSE06, relaxed": 0.17}, "least": {"r²SCAN": 0.88, "HSE06": 0.7, "DD-PBE0": 0.32, "HISS": 0.23, "HSE06, relaxed": 0.65}, "most": {"r²SCAN": 1.2, "HSE06": 1.13, "DD-PBE0": 0.77, "HISS": 0.91, "HSE06, relaxed": 1.1}}, "the level (+2/0) from the conduction edge once each charge has made the most downhill of its lowest few hops, if any, in eV": {"sites": 5, "mean": {"r²SCAN": 0.92, "HSE06": 0.75, "DD-PBE0": 0.39, "HISS": 0.41, "HSE06, relaxed": 0.71}, "standard_deviation": {"r²SCAN": 0.2, "HSE06": 0.23, "DD-PBE0": 0.24, "HISS": 0.31, "HSE06, relaxed": 0.24}, "least": {"r²SCAN": 0.65, "HSE06": 0.48, "DD-PBE0": 0.11, "HISS": 0.13, "HSE06, relaxed": 0.44}, "most": {"r²SCAN": 1.2, "HSE06": 1.13, "DD-PBE0": 0.77, "HISS": 0.91, "HSE06, relaxed": 1.1}}, "the formation energy at charge +2, in eV": {"sites": 6, "mean": {"r²SCAN": 2.05, "HSE06": 2.21, "DD-PBE0": 2.94, "HISS": 3.11, "HSE06, relaxed": 2.28}, "standard_deviation": {"r²SCAN": 0.3, "HSE06": 0.36, "DD-PBE0": 0.37, "HISS": 0.43, "HSE06, relaxed": 0.36}, "least": {"r²SCAN": 1.66, "HSE06": 1.79, "DD-PBE0": 2.51, "HISS": 2.59, "HSE06, relaxed": 1.86}, "most": {"r²SCAN": 2.46, "HSE06": 2.69, "DD-PBE0": 3.43, "HISS": 3.71, "HSE06, relaxed": 2.75}}, "the formation energy at charge 0, in eV": {"sites": 6, "mean": {"r²SCAN": 4.02, "HSE06": 3.82, "DD-PBE0": 3.82, "HISS": 3.97, "HSE06, relaxed": 3.81}, "standard_deviation": {"r²SCAN": 0.34, "HSE06": 0.42, "DD-PBE0": 0.44, "HISS": 0.55, "HSE06, relaxed": 0.43}, "least": {"r²SCAN": 3.59, "HSE06": 3.31, "DD-PBE0": 3.28, "HISS": 3.2, "HSE06, relaxed": 3.3}, "most": {"r²SCAN": 4.4, "HSE06": 4.33, "DD-PBE0": 4.36, "HISS": 4.72, "HSE06, relaxed": 4.32}}, "the energy of filling the same site's vacancy from H₂, from charge 0 to 0, for each H and with electrons at the conduction edge, in eV": {"sites": 5, "mean": {"r²SCAN": 0.23, "HSE06": 0.25, "DD-PBE0": 0.22, "HISS": 0.11, "HSE06, relaxed": 0.25}, "standard_deviation": {"r²SCAN": 0.08, "HSE06": 0.11, "DD-PBE0": 0.11, "HISS": 0.17, "HSE06, relaxed": 0.11}, "least": {"r²SCAN": 0.1, "HSE06": 0.07, "DD-PBE0": 0.04, "HISS": -0.15, "HSE06, relaxed": 0.07}, "most": {"r²SCAN": 0.31, "HSE06": 0.36, "DD-PBE0": 0.34, "HISS": 0.29, "HSE06, relaxed": 0.37}}, "the energy of filling the same site's vacancy from H₂, from charge +2 to 0, for each H and with electrons at the conduction edge, in eV": {"sites": 6, "mean": {"r²SCAN": 0.56, "HSE06": 0.37, "DD-PBE0": -0.01, "HISS": -0.07, "HSE06, relaxed": 0.33}, "standard_deviation": {"r²SCAN": 0.15, "HSE06": 0.17, "DD-PBE0": 0.18, "HISS": 0.24, "HSE06, relaxed": 0.17}, "least": {"r²SCAN": 0.28, "HSE06": 0.05, "DD-PBE0": -0.34, "HISS": -0.5, "HSE06, relaxed": 0.02}, "most": {"r²SCAN": 0.68, "HSE06": 0.53, "DD-PBE0": 0.16, "HISS": 0.15, "HSE06, relaxed": 0.5}}, "the barrier of the lowest hop found at charge 0 (H moves among the metals), in eV": {"sites": 6, "mean": {"r²SCAN": 0.63, "HSE06": 0.66, "DD-PBE0": 0.67, "HISS": 0.74, "HSE06, relaxed": 0.67}, "standard_deviation": {"r²SCAN": 0.37, "HSE06": 0.41, "DD-PBE0": 0.42, "HISS": 0.5, "HSE06, relaxed": 0.41}, "least": {"r²SCAN": 0.32, "HSE06": 0.23, "DD-PBE0": 0.22, "HISS": 0.11, "HSE06, relaxed": 0.24}, "most": {"r²SCAN": 1.29, "HSE06": 1.33, "DD-PBE0": 1.34, "HISS": 1.37, "HSE06, relaxed": 1.33}, "note": "In r²SCAN the defect would probably ionise first at 1 of them."}, "log10 of the rate per second of the lowest hop found at charge 0 (H moves among the metals), at 100 °C": {"sites": 6, "mean": {"r²SCAN": 4.9, "HSE06": 4.4, "DD-PBE0": 4.3, "HISS": 3.3, "HSE06, relaxed": 4.4}, "standard_deviation": {"r²SCAN": 4.9, "HSE06": 5.2, "DD-PBE0": 5.3, "HISS": 6.3, "HSE06, relaxed": 5.2}}, "log10 of the rate per second of the lowest hop found at charge 0 (H moves among the metals), at 250 °C": {"sites": 6, "mean": {"r²SCAN": 7.3, "HSE06": 6.9, "DD-PBE0": 6.8, "HISS": 6.1, "HSE06, relaxed": 6.9}, "standard_deviation": {"r²SCAN": 3.4, "HSE06": 3.7, "DD-PBE0": 3.7, "HISS": 4.4, "HSE06, relaxed": 3.6}}, "log10 of the rate per second of the lowest hop found at charge 0 (H moves among the metals), at 400 °C": {"sites": 6, "mean": {"r²SCAN": 8.6, "HSE06": 8.3, "DD-PBE0": 8.2, "HISS": 7.7, "HSE06, relaxed": 8.3}, "standard_deviation": {"r²SCAN": 2.6, "HSE06": 2.8, "DD-PBE0": 2.8, "HISS": 3.3, "HSE06, relaxed": 2.8}, "note": "At 1 of the 6 sites the hop is too fast for the theory in some method, and the mean takes its formula's rate all the same, up to kT/h."}, "the barrier of the lowest hop found at charge 0 (from two H on metals to H₂), in eV": {"sites": 4, "mean": {"HSE06": 1.46, "DD-PBE0": 1.51, "HISS": 1.7, "HSE06, relaxed": 1.47}, "standard_deviation": {"HSE06": 0.32, "DD-PBE0": 0.32, "HISS": 0.36, "HSE06, relaxed": 0.32}, "least": {"HSE06": 1.1, "DD-PBE0": 1.14, "HISS": 1.29, "HSE06, relaxed": 1.11}, "most": {"HSE06": 1.75, "DD-PBE0": 1.79, "HISS": 2.02, "HSE06, relaxed": 1.76}, "note": "In r²SCAN the defect would probably ionise first at 1 of them, and the hop is shallow at 4 of them, where a larger cell would probably lower its barrier."}, "log10 of the rate per second of the lowest hop found at charge 0 (from two H on metals to H₂), at 100 °C": {"sites": 4, "mean": {"HSE06": -5.4, "DD-PBE0": -5.9, "HISS": -8.6, "HSE06, relaxed": -5.4}, "standard_deviation": {"HSE06": 3.9, "DD-PBE0": 3.9, "HISS": 4.5, "HSE06, relaxed": 3.9}}, "log10 of the rate per second of the lowest hop found at charge 0 (from two H on metals to H₂), at 250 °C": {"sites": 4, "mean": {"HSE06": 0.0, "DD-PBE0": -0.4, "HISS": -2.3, "HSE06, relaxed": 0.0}, "standard_deviation": {"HSE06": 2.7, "DD-PBE0": 2.7, "HISS": 3.1, "HSE06, relaxed": 2.7}}, "log10 of the rate per second of the lowest hop found at charge 0 (from two H on metals to H₂), at 400 °C": {"sites": 4, "mean": {"HSE06": 3.1, "DD-PBE0": 2.8, "HISS": 1.3, "HSE06, relaxed": 3.0}, "standard_deviation": {"HSE06": 2.1, "DD-PBE0": 2.1, "HISS": 2.4, "HSE06, relaxed": 2.1}}, "the barrier of the lowest hop found at charge 0 (from two H on metals to one H on metal and a hydroxyl), in eV": {"sites": 4, "mean": {"HSE06": 0.99, "DD-PBE0": 1.01, "HISS": 1.14, "HSE06, relaxed": 1.0}, "standard_deviation": {"HSE06": 0.45, "DD-PBE0": 0.45, "HISS": 0.47, "HSE06, relaxed": 0.44}, "least": {"HSE06": 0.6, "DD-PBE0": 0.62, "HISS": 0.72, "HSE06, relaxed": 0.61}, "most": {"HSE06": 1.44, "DD-PBE0": 1.47, "HISS": 1.66, "HSE06, relaxed": 1.45}, "note": "In r²SCAN the defect would probably ionise first at 1 of them, and the hop is shallow at 1 of them, where a larger cell would probably lower its barrier."}, "log10 of the rate per second of the lowest hop found at charge 0 (from two H on metals to one H on metal and a hydroxyl), at 100 °C": {"sites": 4, "mean": {"HSE06": 1.0, "DD-PBE0": 0.7, "HISS": -1.1, "HSE06, relaxed": 0.9}, "standard_deviation": {"HSE06": 5.6, "DD-PBE0": 5.7, "HISS": 5.9, "HSE06, relaxed": 5.5}}, "log10 of the rate per second of the lowest hop found at charge 0 (from two H on metals to one H on metal and a hydroxyl), at 250 °C": {"sites": 4, "mean": {"HSE06": 4.4, "DD-PBE0": 4.2, "HISS": 2.9, "HSE06, relaxed": 4.3}, "standard_deviation": {"HSE06": 4.0, "DD-PBE0": 4.1, "HISS": 4.2, "HSE06, relaxed": 4.0}}, "log10 of the rate per second of the lowest hop found at charge 0 (from two H on metals to one H on metal and a hydroxyl), at 400 °C": {"sites": 4, "mean": {"HSE06": 6.4, "DD-PBE0": 6.2, "HISS": 5.2, "HSE06, relaxed": 6.3}, "standard_deviation": {"HSE06": 3.1, "DD-PBE0": 3.1, "HISS": 3.2, "HSE06, relaxed": 3.0}}}